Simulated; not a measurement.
{"material": "amorphous Hf₅₃La₂₄Ta₁₆Ti₇ oxide", "family": "optical oxide films and glasses", "design": {"base": "Hf", "second": "Ti", "second_percent": 7, "third": "Ta", "third_percent": 16, "fourth": "La", "fourth_percent": 24}, "nominal_atomic_percent": {"Hf": 17.91, "La": 8.11, "O": 66.22, "Ta": 5.41, "Ti": 2.36}, "method": "One cell of this glass, which learned potentials quenched from the melt and DFT then relaxed. One cell's values scatter about the glass's. Springs kept the hot anions from pairing. So fast a quench leaves more disorder than a real glass has, and the composition may really crystallise or unmix. VASP then calculated the cells in r²SCAN+rVV10 at one k-point, without spin. A cell counts as relaxed if no force is over 0.15 eV/Å. A learned potential proposes how the ions follow a strain or a field, and directions in which it slides are pinned. That can leave one cell's modulus a fifth too high. The moduli are Voigt's averages, an upper bound. Neighbours are counted within 1.32 times the cation's usual distance to its three nearest anions, and their means are over the cations. The mean bond length averages each kind of bond's median. The formation energy is from the elements' crystals and molecules, whose runs had their own cutoff and k-meshes, with no correction. The electrons' responses are plain r²SCAN's. The spectrum is of independent electrons on a finer mesh, with the empty bands raised by HSE06's shift. Tauc's line is fitted where α is 30,000 to 200,000 per cm, and no gap is given where it ends well below the cells' lowest transitions. The index is at 633 nm, from ε∞ in a finite field, with that spectrum's dispersion.", "check_against_measurements": {"summary": "Against measurements on dense films and bulk glasses of oxides and oxynitrides, this method's mean error, and its root-mean-square error in a change, were: density 1% low and 5% (45 cases); Young's modulus 18% low and 21% (29 cases); index 1% high and 3% (34 cases); dielectric constant κ 3% low and 37% (76 cases); Tauc gap 13% low and 23% (31 cases, and 1 with no value). Over amorphous materials of all sorts, they were 1% high and 2% for 50 bond lengths, and 1% high and 13% for 53 coordination numbers. No formation energy or thermal conductivity was compared.", "properties": {"density": {"bar": "met", "least_change_taken_as_resolved": "12%"}, "Young's modulus": {"bar": "missed, with an error in a change of 21% (23% among films), against a bar of 11% and 64% for predicting no change", "least_change_taken_as_resolved": "26%"}, "refractive index": {"bar": "missed, with an error in a change of 4.1% among films, against a bar of 3.5% and 19% for predicting no change", "least_change_taken_as_resolved": "7%"}, "dielectric constant κ": {"bar": "missed, with an error in a change of 37% (45% among films), against a bar of 15% and 90% for predicting no change", "least_change_taken_as_resolved": "57%"}, "Tauc gap": {"bar": "missed, with an error in a change of 23%, against a bar of 9% and 39% for predicting no change", "least_change_taken_as_resolved": "26%"}, "mean bond length": {"bar": "missed, with an error in a change of 2.7% among films, against a bar of 2% and 22% for predicting no change", "least_change_taken_as_resolved": "4%"}, "mean coordination number": {"bar": "missed, with an error in a change of 13% (15% among films), against a bar of 10% and 69% for predicting no change", "least_change_taken_as_resolved": "17%"}}}, "atoms_in_the_cell": {"Hf": 18, "La": 8, "O": 67, "Ta": 6, "Ti": 2}, "density_g_per_cm3": 8.315, "youngs_modulus_gpa": 132.328, "mean_coordination": 6.647, "mean_bond_length_angstrom": 2.203, "formation_energy_ev_per_atom": -3.623, "bulk_modulus_gpa": 125.535, "shear_modulus_gpa": 49.961, "failures": [], "structure_from_the_learned_potential": {"cubic_cell_side_angstrom": 11.003, "positions_angstrom": {"Hf": [[2.7, 5.545, 4.44], [10.02, 4.33, 10.192], [9.186, 5.938, 7.709], [1.682, 0.36, 8.572], [9.689, 6.381, 2.517], [4.404, 8.36, 2.708], [3.36, 9.081, 10.345], [10.81, 7.631, 5.578], [1.984, 5.874, 1.169], [7.854, 2.982, 1.222], [9.088, 0.502, 9.217], [10.234, 0.61, 6.324], [2.718, 8.652, 5.756], [8.752, 3.98, 4.623], [0.166, 3.604, 6.744], [7.068, 6.262, 0.752], [2.096, 2.723, 10.693], [0.581, 2.92, 3.201]], "La": [[3.209, 0.438, 2.56], [7.258, 9.648, 0.873], [5.183, 6.816, 7.53], [1.836, 6.306, 8.296], [6.751, 10.973, 4.611], [10.623, 8.409, 10.481], [3.23, 1.962, 6.072], [7.16, 2.803, 7.632]], "O": [[7.636, 6.47, 2.834], [7.457, 6.858, 6.989], [3.795, 1.63, 0.348], [9.161, 2.388, 10.598], [3.341, 6.604, 6.115], [4.938, 1.739, 4.046], [5.384, 0.552, 6.7], [9.419, 1.923, 7.722], [1.221, 8.138, 7.028], [5.279, 10.167, 10.869], [0.816, 4.302, 0.239], [7.034, 0.83, 9.25], [0.952, 1.614, 6.872], [5.444, 2.889, 9.476], [8.836, 4.897, 0.88], [4.667, 8.922, 6.138], [0.154, 10.74, 2.2], [9.218, 0.463, 4.559], [8.352, 10.754, 6.986], [10.33, 6.316, 9.434], [4.392, 4.538, 3.955], [10.124, 4.547, 3.215], [3.698, 8.201, 8.569], [0.028, 5.795, 6.728], [3.201, 6.639, 2.589], [9.098, 4.219, 6.601], [1.581, 9.827, 9.961], [2.74, 10.528, 6.886], [3.074, 9.455, 3.962], [10.924, 9.791, 5.319], [6.217, 9.062, 8.117], [3.94, 5.093, 8.659], [1.884, 4.103, 5.76], [8.341, 4.636, 9.018], [10.162, 8.148, 3.49], [0.341, 3.97, 8.675], [9.637, 7.963, 7.328], [5.539, 7.363, 4.224], [0.217, 6.817, 1.319], [6.601, 1.403, 0.806], [1.702, 4.542, 2.895], [7.436, 2.435, 5.34], [3.236, 9.301, 1.331], [0.567, 1.378, 10.208], [3.376, 4.442, 0.259], [5.775, 7.686, 1.26], [9.57, 10.77, 0.114], [8.623, 7.578, 0.694], [8.305, 9.985, 2.811], [8.577, 9.386, 9.287], [5.527, 10.083, 2.812], [10.733, 10.703, 8.172], [2.3, 7.171, 10.619], [3.882, 10.942, 9.128], [10.394, 2.688, 4.995], [9.234, 6.28, 4.816], [7.34, 3.434, 3.101], [5.15, 3.387, 6.304], [6.918, 5.065, 5.132], [1.357, 1.931, 1.518], [1.449, 7.188, 4.57], [1.93, 1.714, 4.092], [5.994, 6.144, 9.959], [2.591, 2.181, 8.85], [6.293, 4.298, 0.701], [7.727, 8.74, 5.362], [9.772, 2.191, 2.082]], "Ta": [[5.357, 0.986, 10.37], [7.989, 8.975, 7.472], [7.259, 6.935, 4.707], [4.919, 4.558, 10.174], [10.022, 10.065, 3.527], [5.749, 3.403, 4.511]], "Ti": [[10.642, 1.1, 0.866], [4.671, 10.142, 7.506]]}}, "structure_relaxed_by_dft": {"cubic_cell_side_angstrom": 10.952, "positions_angstrom": {"Hf": [[2.683, 5.527, 4.412], [9.974, 4.312, 10.156], [9.102, 5.895, 7.676], [1.678, 0.348, 8.532], [9.653, 6.343, 2.463], [4.389, 8.329, 2.682], [3.365, 9.009, 10.289], [10.738, 7.587, 5.563], [1.981, 5.853, 1.16], [7.816, 2.954, 1.222], [9.093, 0.517, 9.19], [10.189, 0.595, 6.282], [2.713, 8.636, 5.753], [8.703, 3.948, 4.606], [0.135, 3.56, 6.757], [7.037, 6.227, 0.722], [2.066, 2.72, 10.633], [0.567, 2.909, 3.204]], "La": [[3.177, 0.426, 2.563], [7.256, 9.607, 0.816], [5.163, 6.797, 7.484], [1.829, 6.234, 8.226], [6.704, 10.916, 4.586], [10.588, 8.383, 10.338], [3.22, 2.0, 6.085], [7.096, 2.691, 7.573]], "O": [[7.605, 6.454, 2.806], [7.416, 6.862, 6.942], [3.755, 1.628, 0.357], [9.136, 2.358, 10.574], [3.34, 6.607, 6.061], [4.877, 1.728, 4.061], [5.41, 0.618, 6.745], [9.433, 1.936, 7.705], [1.206, 8.093, 7.01], [5.248, 10.094, 10.816], [0.797, 4.293, 0.268], [7.035, 0.819, 9.258], [0.953, 1.595, 6.854], [5.403, 2.837, 9.408], [8.807, 4.866, 0.891], [4.693, 8.976, 6.057], [0.188, 10.693, 2.209], [9.17, 0.453, 4.532], [8.312, 10.75, 6.978], [10.289, 6.246, 9.378], [4.371, 4.54, 3.88], [10.071, 4.517, 3.198], [3.66, 8.212, 8.442], [10.945, 5.738, 6.709], [3.176, 6.625, 2.588], [9.023, 4.175, 6.591], [1.588, 9.766, 9.913], [2.744, 10.506, 6.856], [3.031, 9.384, 3.943], [10.886, 9.739, 5.293], [6.192, 9.03, 8.097], [3.928, 5.04, 8.568], [1.869, 4.105, 5.768], [8.266, 4.604, 9.005], [10.098, 8.089, 3.476], [0.394, 3.911, 8.684], [9.603, 7.918, 7.351], [5.518, 7.357, 4.215], [0.231, 6.816, 1.288], [6.56, 1.38, 0.84], [1.685, 4.534, 2.883], [7.389, 2.392, 5.28], [3.203, 9.262, 1.317], [0.552, 1.35, 10.151], [3.352, 4.42, 0.242], [5.744, 7.648, 1.245], [9.557, 10.688, 0.13], [8.591, 7.521, 0.645], [8.251, 9.924, 2.78], [8.532, 9.354, 9.263], [5.468, 10.065, 2.804], [10.689, 10.616, 8.132], [2.341, 7.118, 10.533], [3.861, 10.894, 9.103], [10.339, 2.66, 4.99], [9.194, 6.227, 4.81], [7.281, 3.455, 3.077], [5.136, 3.429, 6.275], [6.886, 5.049, 5.11], [1.325, 1.949, 1.512], [1.409, 7.138, 4.555], [1.91, 1.713, 4.096], [5.927, 6.144, 9.897], [2.603, 2.167, 8.798], [6.273, 4.264, 0.654], [7.761, 8.723, 5.34], [9.69, 2.154, 2.114]], "Ta": [[5.317, 0.982, 10.333], [7.96, 8.95, 7.436], [7.244, 6.91, 4.677], [4.891, 4.524, 10.099], [9.974, 10.002, 3.502], [5.711, 3.399, 4.464]], "Ti": [[10.594, 1.093, 0.885], [4.669, 10.124, 7.479]]}}, "run_times": ["melt and quench on the learned potential PET-MAD-S 1.6 (with VASP's single points, to correct its pressure), 6 runs (98 to 103 atoms): 5,274 to 7,970 s each on 4 vCPUs (AMD EPYC, Intel Xeon).", "r²SCAN+rVV10 relaxation in VASP, 6 runs (98 to 103 atoms): 669 to 2,041 s each on 16 vCPUs (AMD EPYC, Intel Xeon).", "r²SCAN response to a field in VASP, 4 runs (98 to 103 atoms): 1,884 to 2,497 s each on 16 vCPUs (AMD EPYC, Intel Xeon).", "r²SCAN+rVV10 force constants in VASP, 4 runs (98 to 103 atoms): 676 to 1,105 s each on 16 vCPUs (AMD EPYC, Intel Xeon).", "r²SCAN+rVV10 elastic constants in VASP, 6 runs (98 to 103 atoms): 1,382 to 3,767 s each on 16 vCPUs (AMD EPYC, Intel Xeon).", "HSE06 levels in VASP, 4 runs (98 to 103 atoms): 198 to 457 s each on 16 vCPUs (AMD EPYC, Intel Xeon).", "r²SCAN optical spectrum in VASP, 4 runs (98 to 103 atoms): 535 to 1,473 s each on 16 vCPUs (AMD EPYC, Intel Xeon)."]}